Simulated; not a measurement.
{"formula": "Mg3MnIr2", "space_group": "Fd-3m", "property": "electric field gradients and quadrupole couplings", "method": {"name": "r²SCAN", "program": "dft", "known_error": "These runs use the DFT code's usual PAW data, as the ground state did."}, "notes": ["The gradients are for atoms at rest. Vzz is the tensor's principal value of largest size. A coupling is the size of eQVzz/h, for the isotope's tabulated quadrupole moment Q (Stone, IAEA, INDC(NDS)-0833, 2021).", "Spin–orbit coupling is left out, which can move the gradients at and beside Ir. In our tests it moved some heavy elements' by next to nothing, and Bi's in Bi₂Se₃ by over half.", "The remaining notes are on the crystal's structure and ground state.", "r²SCAN can give a metal moments that are too large, or that the real one lacks, and can choose the wrong order."], "caution": "Some of these results are doubtful; see the notes after them.", "values": {"sites": {"Mg": {"Vzz_1e21_V_per_m2": -2.49, "asymmetry": 0.47, "isotope": "25Mg", "quadrupole_coupling_size_MHz": 12.0, "highest_NQR_line_MHz": 3.45}, "Mn": {"Vzz_1e21_V_per_m2": -3.23, "asymmetry": 0.01, "isotope": "55Mn", "quadrupole_coupling_size_MHz": 25.7, "highest_NQR_line_MHz": 7.72}, "Ir": {"Vzz_1e21_V_per_m2": -8.97, "asymmetry": 0.21, "Vzz_axis": "at 65° to its shortest bond (to Mn)", "isotope": "191Ir", "quadrupole_coupling_size_MHz": 177, "highest_NQR_line_MHz": 89.2}}}, "structure": {"origin_choice": 2, "cell": {"a": 11.76}, "sites": [["Mg", "48f", 0.423, 0.125, 0.125], ["Mn", "16c", 0, 0, 0], ["Ir", "32e", 0.2092, 0.2092, 0.2092]], "relaxed_in": "r²SCAN", "starting_structure": "a guess, made by putting other elements into another crystal's structure, and relaxing or resizing it with learned potentials"}, "ground_state": {"method": "r²SCAN", "program": "dft", "energy_above_hull_meV_per_atom": 0, "magnetic_order": "antiferromagnetic"}, "notes_on_the_results": {"notes": ["By Löwdin's projections in the DFT code, Ir's d orbitals hold 8.44 electrons, and dxy + dx²−y² − (dxz + dyz)/2 − dz² is −0.03, with z along the axis of Vzz. These counts move charge from anions to cations, so they compare only between sites with like neighbours, and to about 0.03 electron. A positive imbalance makes Vzz more positive, but uneven p orbitals, which aren't counted, often outweigh it.", "The gradient at Ir is less sure than the known error says.", "At Mg and Mn, a coarser mesh of k-points may change the gradient by up to a quarter, or by 0.04 × 10²¹ V/m² where it is small.", "The gradients are those of the magnetic state, whose order, uneven filling of the orbitals or slight distortion can give a site a gradient or an asymmetry that the structure's symmetry forbids. Where it makes a site's atoms differ, the largest is given. Vzz runs from −2.49 to −2.38 at Mg. An NQR line leaves out the hyperfine field of that order, which would split it."]}, "run_times": {"this_property": ["r²SCAN single point with electric field gradients (48 atoms, 150 k-points, spin-polarised): 12 min on 16 vCPUs (Intel Xeon).", "r²SCAN single point with electric field gradients on a coarser k-mesh as a check (48 atoms, 64 k-points, spin-polarised): 98 s on 16 vCPUs (Intel Xeon).", "r²SCAN single point (48 atoms, 108 k-points, spin-polarised): 6.3 min on 16 vCPUs (Intel Xeon).", "Together these used 5.2 vCPU-hours."]}}